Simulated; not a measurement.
{"subject": "A step of wet etching: the Si–Si bond of Si(OSiH₃)₃–SiH₃, attacked in water by HF, with 3 further water molecules", "context": "The cluster is a free molecule that stands for one site of silicon under its native oxide, with no lattice to hold it. The etchant is met in dilute HF. Clusters and etchants are crossed systematically, so this needn't be a workable etch, and one step's rate isn't a film's etch rate.", "cluster_smiles": "[SiH3]O[Si:1](O[SiH3])(O[SiH3])[SiH3:2]", "etchant_smiles": "[FH:3]", "numbered_atoms": "1 is the centre, 2 leaves it, and 3 or an atom like it attacks. Protons on N, O, S and halogens are free to move, so the names are of the starting forms.", "total_charge": 0, "method": {"search": "A learned potential (OrbMol-v2), with a correction for the solvent that we fitted to DFT, searched at random for the complexes, intermediates and saddles, with protons passing directly or by way of the other molecules. It kept only paths on which the named etchant breaks the named bond, though a water may bind the centre too, and which leave the cluster's other bonds whole. So an attack by another of the molecules, on another bond or on a capping group may be faster. Most of that search ran on a quicker network that we taught to copy the potential, which then refined the lowest. All structures are closed shells, so no path by way of radicals, or of the solid's own electrons and holes, was searched.", "structures_and_vibrations": "B3LYP-D4 in PySCF, in a C-PCM continuum of water with SMD's radii (but at least 2 Å for metals), then converged the lowest candidates, followed each saddle downhill to both its ends by relaxations in short steps, and gave the vibrations, by differences of its forces. Its basis is def2-SVP on H to F, and def2-TZVP on heavier atoms without the main groups' f functions, with diffuse functions on N, chalcogens and halogens. Every structure, vibration and energy here is from DFT or beyond. ", "energies": "Final energies are single points by PySCF, in the def2-TZVPD basis with density fitting, in SMD's continuum of water at 25 °C, with SMD18's radii for Br and I and at least 2 Å for each metal. Elements past Kr have def2's scalar-relativistic core potentials, and there is no other relativity, no spin–orbit coupling and no counterpoise correction. The second continuum is C-PCM, with 1.2 times the van der Waals radii (1.32 Å for H, and at least 2.4 Å for metals) and no surface tensions. The values in a vacuum are on the same structures. There most ions with two or more negative charges don't bind their last electrons, which only the basis holds in. CCSD(T) is a composite estimate of its basis limit in a vacuum, with ωB97M-V's solvation energy added: Hartree–Fock in quadruple zeta, MP2's correlation extrapolated from triple and quadruple zeta (both by PySCF), and Psi4's DLPNO-CCSD(T) less its local MP2 in triple zeta, with its normal cut-offs, but for a tight one on pairs and looser ones on triples. The bases are jun-cc-pV(n+d)Z for H, B to F and Al to Cl, cc-pwCVnZ for the d block, and aug-cc-pwCVnZ less its highest diffuse shell for the heavier p block, with core potentials from Cu on. The d block's outer cores and the heavier p block's d shells are correlated, and other cores are frozen. On 14 small reactions of ours, the local approximation was 0.014 eV (0.6% of their mean size) from canonical CCSD(T) on average, and at most 0.04 eV (3%), and bound every complex a little too weakly.", "charges_and_bond_orders": "Charges, Wiberg's bond orders (both in intrinsic atomic orbitals) and frontier levels are ωB97M-V's in SMD. Atoms are numbered by their lines in that point's own structure, and angles are in degrees.", "free_energies": "A free energy adds to each method's energy the zero-point and thermal terms of a rigid rotor and harmonic oscillator, with Grimme's free-rotor entropy for soft modes, at 1 mol/L. Each state is the lowest arrangement that was found for it, with no symmetry number or entropy of conformers, so values are for one bond. Changes of conformer and of hydrogen bonds, the moves of protons away from an intermediate's centre or within the reactants' and products' complexes, and a metal's uptake of water are all taken to be fast.", "barriers_and_rates": "The barrier is the largest rise in free energy along the path, from the separate reactants, their complex, or any intermediate that is reached before that rise's top. B3LYP-D4, with estimated thermal terms, judges which minima off the path are so reached. But where such a minimum seemed deep enough to raise the barrier, and its way in lay within about 30 kJ/mol of that top, ωB97M-V at 25 °C settles it for all methods. Every method's barrier is along the path that is lowest by ωB97M-V, which needn't be its own lowest. Rates are Eyring's, with no tunnelling or recrossing. The continuum is that of pure water at 25 °C at every temperature, which is a rough stand-in for a hot or concentrated bath, and its own entropy is counted in the energy. Bringing molecules together costs a gas's entropy here, so a barrier from the separate reactants probably grows too fast with temperature, by roughly 15 kJ/mol in 100 K, and these rates give no reliable activation energy."}, "known_errors": "These calculations missed their check against measurements, in every method. On 31 measured rates of molecules in water, ωB97M-V's barriers are 13 kJ/mol (17%) off on average, which is over a hundredfold in rate. It orders 49 of 53 clearly different pairs of molecules' rates rightly, but its differences are about as far off as the measured ones are large. Against 19 etch rates of Si, Ge and their compounds, each taken as one site's barrier, it's 27 kJ/mol (30%) off, and orders only 16 of 21 clear pairs rightly, so it doesn't predict selectivities. Its 22 activation energies are 30 kJ/mol (51%) too low on average. No molecule tested an oxidation, fluoride's attack on Si, or any bond of Si or Ge but Si–O, and nothing tested HfO₂, ZrO₂, a low-k film or any III–V compound but AlN. For Si–Si and Si–H bonds, ωB97M-V's barriers are 4 kJ/mol (5%) off on average against five etch rates of silicon, in baths with no oxidant. In our own tests, three new searches in place of the one, with an earlier and less thorough way of following them up, moved 102 barriers by 4 kJ/mol (6%) on average, 13 of them by over 10, and by at most 26. Converging and vibrating the structures again in a triple-zeta basis on every atom moved 21 smaller cases' barriers by 1.2 kJ/mol (1.4%) on average, and by at most 4. The forces leave out the grid's response. Adding it, on a finer grid, moved 34 structures' free energies by 0.3 kJ/mol on average (0.4% of a typical barrier), and by at most 3.", "separate_reactants": {"about": "The zero of every level is the cluster alone at 1 mol/L, and the etchant together with its waters at 1 mol/L, each in the continuum.", "cluster": {"centre": "Si3", "centre's_charge": 1.52, "centre's_neighbours": [{"atoms": "Si3–Si4", "group": "SiH₃, which leaves", "length_ang": 2.328, "bond_order": 0.92, "charge": 0.35}, {"atoms": "Si3–O2", "group": "O(Si)", "length_ang": 1.635, "bond_order": 0.73, "charge": -1.01, "hydrogen_bonds_accepted": 0, "angle_from_the_leaving_atom": 110}, {"atoms": "Si3–O5", "group": "O(Si)", "length_ang": 1.635, "bond_order": 0.73, "charge": -1.01, "hydrogen_bonds_accepted": 0, "angle_from_the_leaving_atom": 110}, {"atoms": "Si3–O7", "group": "O(Si)", "length_ang": 1.635, "bond_order": 0.73, "charge": -1.01, "hydrogen_bonds_accepted": 0, "angle_from_the_leaving_atom": 110}], "highest_filled_eV": -10.285, "lowest_empty_eV": 0.799, "imaginary_modes_counted_as_real_per_cm": ["11i"]}, "etchant_with_its_waters": {"molecules": "HF + 3 H₂O", "highest_filled_eV": -11.694}}, "mechanism": "associative: the centre takes a new group, and the bond breaks afterwards", "lowest_path_found": [{"point": "the reactants' complex", "molecules": "Si₅H₁₂O₃ + HF + 3 H₂O", "free_energy_at_25_C_kJ_per_mol": {"ωB97M-V": 36.9, "PBE0-D3(BJ)": 34.2, "r²SCAN-D4": 36.3, "LC-ωPBE-D3(BJ)": 33.7, "ωB97M-V in C-PCM": 39.2}, "energy_without_thermal_terms_by_ωB97M-V_kJ_per_mol": -20.1, "centre": "Si3", "centre's_charge": 1.51, "centre's_neighbours": [{"atoms": "Si3–Si8", "group": "SiH₃, which leaves", "length_ang": 2.334, "bond_order": 0.91, "charge": 0.33}, {"atoms": "Si3–O2", "group": "O(Si)", "length_ang": 1.643, "bond_order": 0.71, "charge": -1.0, "hydrogen_bonds_accepted": 1, "angle_from_the_leaving_atom": 111}, {"atoms": "Si3–O4", "group": "O(Si)", "length_ang": 1.622, "bond_order": 0.76, "charge": -1.0, "hydrogen_bonds_accepted": 0, "angle_from_the_leaving_atom": 111}, {"atoms": "Si3–O6", "group": "O(Si)", "length_ang": 1.646, "bond_order": 0.71, "charge": -1.0, "hydrogen_bonds_accepted": 1, "angle_from_the_leaving_atom": 112}]}, {"point": "saddle 1", "what": "Between the two ends of its descents, Si3–F9 forms, H25 moves from F9 to O10 and H26 moves from O10 to O12.", "unstable_mode_per_cm": "484i", "that_mode_mostly_changes": ["O10–H26", "O12–H26"], "free_energy_at_25_C_kJ_per_mol": {"ωB97M-V": 59.9, "PBE0-D3(BJ)": 62.6, "r²SCAN-D4": 52.0, "LC-ωPBE-D3(BJ)": 62.0, "ωB97M-V in C-PCM": 74.9}, "energy_without_thermal_terms_by_ωB97M-V_kJ_per_mol": -5.2, "centre": "Si3", "centre's_charge": 1.5, "centre's_neighbours": [{"atoms": "Si3–Si8", "group": "SiH₃, which leaves", "length_ang": 2.337, "bond_order": 0.89, "charge": 0.32}, {"atoms": "Si3–O2", "group": "O(Si)", "length_ang": 1.687, "bond_order": 0.64, "charge": -0.99, "hydrogen_bonds_accepted": 1, "angle_from_the_leaving_atom": 122}, {"atoms": "Si3–O4", "group": "O(Si)", "length_ang": 1.661, "bond_order": 0.71, "charge": -1.0, "hydrogen_bonds_accepted": 0, "angle_from_the_leaving_atom": 124}, {"atoms": "Si3–O6", "group": "O(Si)", "length_ang": 1.718, "bond_order": 0.6, "charge": -1.04, "hydrogen_bonds_accepted": 0, "angle_from_the_leaving_atom": 96}, {"atoms": "Si3–F9", "group": "F", "length_ang": 1.955, "bond_order": 0.31, "charge": -0.62, "hydrogen_bonds_accepted": 1, "angle_from_the_leaving_atom": 80}], "other_changing_bonds": [{"atoms": "F9–H25", "length_ang": 1.503, "bond_order": 0.15}, {"atoms": "O10–H26", "length_ang": 1.217, "bond_order": 0.41}, {"atoms": "O12–H26", "length_ang": 1.199, "bond_order": 0.43}]}, {"point": "intermediate 1", "what": "an adduct", "molecules": "Si₅H₁₂O₃F⁻ + H₃O⁺ + 2 H₂O", "free_energy_at_25_C_kJ_per_mol": {"ωB97M-V": 54.7, "PBE0-D3(BJ)": 57.2, "r²SCAN-D4": 47.7, "LC-ωPBE-D3(BJ)": 56.4, "ωB97M-V in C-PCM": 64.3}, "energy_without_thermal_terms_by_ωB97M-V_kJ_per_mol": -15.8, "centre": "Si3", "centre's_charge": 1.53, "centre's_neighbours": [{"atoms": "Si3–Si8", "group": "SiH₃, which leaves", "length_ang": 2.345, "bond_order": 0.88, "charge": 0.29}, {"atoms": "Si3–O2", "group": "O(Si)", "length_ang": 1.669, "bond_order": 0.68, "charge": -1.0, "hydrogen_bonds_accepted": 0, "angle_from_the_leaving_atom": 122}, {"atoms": "Si3–O4", "group": "O(Si)", "length_ang": 1.683, "bond_order": 0.66, "charge": -0.99, "hydrogen_bonds_accepted": 1, "angle_from_the_leaving_atom": 121}, {"atoms": "Si3–O6", "group": "O(Si)", "length_ang": 1.832, "bond_order": 0.46, "charge": -0.97, "hydrogen_bonds_accepted": 1, "angle_from_the_leaving_atom": 88}, {"atoms": "Si3–F9", "group": "F", "length_ang": 1.754, "bond_order": 0.45, "charge": -0.64, "hydrogen_bonds_accepted": 0, "angle_from_the_leaving_atom": 92}]}, {"point": "saddle 2", "what": "Between the two ends of its descents, Si3–Si8 breaks.", "unstable_mode_per_cm": "141i", "that_mode_mostly_changes": ["Si3–Si8"], "free_energy_at_25_C_kJ_per_mol": {"ωB97M-V": 99.8, "PBE0-D3(BJ)": 104.9, "r²SCAN-D4": 99.3, "LC-ωPBE-D3(BJ)": 115.4, "ωB97M-V in C-PCM": 116.4}, "energy_without_thermal_terms_by_ωB97M-V_kJ_per_mol": 34.1, "centre": "Si3", "centre's_charge": 1.88, "centre's_neighbours": [{"atoms": "Si3–Si8", "group": "SiH₃, which leaves", "length_ang": 3.02, "bond_order": 0.26, "charge": -0.17}, {"atoms": "Si3–O2", "group": "O(Si)", "length_ang": 1.624, "bond_order": 0.74, "charge": -1.0, "hydrogen_bonds_accepted": 0, "angle_from_the_leaving_atom": 87}, {"atoms": "Si3–O4", "group": "O(Si)", "length_ang": 1.626, "bond_order": 0.74, "charge": -1.01, "hydrogen_bonds_accepted": 0, "angle_from_the_leaving_atom": 88}, {"atoms": "Si3–O6", "group": "O(Si)", "length_ang": 1.625, "bond_order": 0.71, "charge": -1.01, "hydrogen_bonds_accepted": 0, "angle_from_the_leaving_atom": 74}, {"atoms": "Si3–F9", "group": "F", "length_ang": 1.67, "bond_order": 0.53, "charge": -0.59, "hydrogen_bonds_accepted": 1, "angle_from_the_leaving_atom": 172}]}, {"point": "intermediate 2", "what": "an intermediate with the bond broken and a new group on the centre", "molecules": "Si₄H₉O₃F + SiH₃⁻ + H₃O⁺ + 2 H₂O", "free_energy_at_25_C_kJ_per_mol": {"ωB97M-V": 83.0, "PBE0-D3(BJ)": 91.0, "r²SCAN-D4": 87.9, "LC-ωPBE-D3(BJ)": 102.5, "ωB97M-V in C-PCM": 99.4}, "energy_without_thermal_terms_by_ωB97M-V_kJ_per_mol": 18.9, "centre": "Si3", "centre's_charge": 1.99, "centre's_neighbours": [{"atoms": "Si3–Si8", "group": "SiH₃, which leaves", "length_ang": 3.757, "bond_order": 0.04, "charge": -0.27}, {"atoms": "Si3–O2", "group": "O(Si)", "length_ang": 1.606, "bond_order": 0.76, "charge": -1.01, "hydrogen_bonds_accepted": 0, "angle_from_the_leaving_atom": 76}, {"atoms": "Si3–O4", "group": "O(Si)", "length_ang": 1.605, "bond_order": 0.76, "charge": -1.01, "hydrogen_bonds_accepted": 0, "angle_from_the_leaving_atom": 77}, {"atoms": "Si3–O6", "group": "O(Si)", "length_ang": 1.625, "bond_order": 0.72, "charge": -1.0, "hydrogen_bonds_accepted": 1, "angle_from_the_leaving_atom": 73}, {"atoms": "Si3–F9", "group": "F", "length_ang": 1.612, "bond_order": 0.62, "charge": -0.58, "hydrogen_bonds_accepted": 0, "angle_from_the_leaving_atom": 177}]}, {"point": "saddle 3", "what": "Between the two ends of its descents, H25 moves from O10 to Si8.", "unstable_mode_per_cm": "190i", "that_mode_mostly_changes": ["Si8–H25"], "free_energy_at_25_C_kJ_per_mol": {"ωB97M-V": 83.2, "PBE0-D3(BJ)": 92.0, "r²SCAN-D4": 87.2, "LC-ωPBE-D3(BJ)": 102.4, "ωB97M-V in C-PCM": 100.0}, "energy_without_thermal_terms_by_ωB97M-V_kJ_per_mol": 21.2, "centre": "Si3", "centre's_charge": 1.99, "centre's_neighbours": [{"atoms": "Si3–Si8", "group": "SiH₃, which leaves", "length_ang": 3.881, "bond_order": 0.03, "charge": -0.32}, {"atoms": "Si3–O2", "group": "O(Si)", "length_ang": 1.603, "bond_order": 0.76, "charge": -1.01, "hydrogen_bonds_accepted": 0, "angle_from_the_leaving_atom": 76}, {"atoms": "Si3–O4", "group": "O(Si)", "length_ang": 1.624, "bond_order": 0.72, "charge": -1.0, "hydrogen_bonds_accepted": 1, "angle_from_the_leaving_atom": 74}, {"atoms": "Si3–O6", "group": "O(Si)", "length_ang": 1.605, "bond_order": 0.76, "charge": -1.01, "hydrogen_bonds_accepted": 0, "angle_from_the_leaving_atom": 75}, {"atoms": "Si3–F9", "group": "F", "length_ang": 1.611, "bond_order": 0.62, "charge": -0.58, "hydrogen_bonds_accepted": 0, "angle_from_the_leaving_atom": 178}], "other_changing_bonds": [{"atoms": "Si8–H25", "length_ang": 2.455, "bond_order": 0.06}]}, {"point": "the products' complex", "molecules": "Si₄H₉O₃F + SiH₄ + 3 H₂O", "free_energy_at_25_C_kJ_per_mol": {"ωB97M-V": -97.0, "PBE0-D3(BJ)": -65.9, "r²SCAN-D4": -83.9, "LC-ωPBE-D3(BJ)": -79.6, "ωB97M-V in C-PCM": -94.9}, "energy_without_thermal_terms_by_ωB97M-V_kJ_per_mol": -152.1, "centre": "Si3", "centre's_charge": 1.99, "centre's_neighbours": [{"atoms": "Si3–Si8", "group": "SiH₄, which leaves", "length_ang": 4.074, "bond_order": 0, "charge": 0.57}, {"atoms": "Si3–O2", "group": "O(Si)", "length_ang": 1.602, "bond_order": 0.76, "charge": -1.01, "hydrogen_bonds_accepted": 0}, {"atoms": "Si3–O4", "group": "O(Si)", "length_ang": 1.605, "bond_order": 0.75, "charge": -1.0, "hydrogen_bonds_accepted": 0}, {"atoms": "Si3–O6", "group": "O(Si)", "length_ang": 1.62, "bond_order": 0.73, "charge": -1.0, "hydrogen_bonds_accepted": 1}, {"atoms": "Si3–F9", "group": "F", "length_ang": 1.609, "bond_order": 0.62, "charge": -0.58, "hydrogen_bonds_accepted": 0}]}], "barrier": {"at_25_C_kJ_per_mol": {"ωB97M-V": 99.8, "PBE0-D3(BJ)": 104.9, "r²SCAN-D4": 99.3, "LC-ωPBE-D3(BJ)": 115.4, "ωB97M-V in C-PCM": 116.4}, "range_over_the_methods_kJ_per_mol": 17.1, "that_range_as_percent_of_ωB97M-V's_barrier": 17, "by_ωB97M-V_it_runs": "from the separate reactants to saddle 2", "its_parts_by_ωB97M-V_kJ_per_mol": {"energy_in_a_vacuum": 116.6, "the_continuum": -82.5, "zero_point_energy": 6.7, "thermal_enthalpy": -1.9, "minus_T_times_entropy": 61.0}, "the_same_rise_by_the_structures'_B3LYP-D4_kJ_per_mol": 125.5}, "rates": [{"celsius": 25, "barrier_by_ωB97M-V_kJ_per_mol": 99.8, "log10_of_the_rate_per_second_with_1_mol_per_L_of_etchant": {"ωB97M-V": -4.7, "PBE0-D3(BJ)": -5.6, "r²SCAN-D4": -4.6, "LC-ωPBE-D3(BJ)": -7.4, "ωB97M-V in C-PCM": -7.6}, "log10_of_the_dilute_rate_constant_from_the_separate_reactants_by_ωB97M-V_L_per_mol_s": -4.7}, {"celsius": 80, "barrier_by_ωB97M-V_kJ_per_mol": 110.8, "log10_of_the_rate_per_second_with_1_mol_per_L_of_etchant": {"ωB97M-V": -3.5, "PBE0-D3(BJ)": -4.3, "r²SCAN-D4": -3.5, "LC-ωPBE-D3(BJ)": -5.8, "ωB97M-V in C-PCM": -6.0}}], "net_reaction": {"about": "That bond's reaction with the neutral reagent, between separate molecules in the continuum with no explicit water, each at 1 mol/L but for water, which is pure. Against eight measured equilibria, ωB97M-V's net reactions are 28 kJ/mol (109%) too favourable for the four in which HF replaces a borate's OH, and 6 (47%) off on average for the rest. Against the NBS tables (Wagman et al., J. Phys. Chem. Ref. Data 11, Suppl. 2, 1982), ωB97M-V in SMD hydrates a lone HF 14 kJ/mol (43%) too weakly, and a water 4 kJ/mol (16%) too strongly, which by itself makes the side with HF too high.", "smiles": "F + [SiH3]O[Si]([SiH3])(O[SiH3])O[SiH3] >> F[Si](O[SiH3])(O[SiH3])O[SiH3] + [SiH4]", "free_energy_at_25_C_kJ_per_mol": {"ωB97M-V": -157.4, "PBE0-D3(BJ)": -135.5, "r²SCAN-D4": -155.5, "LC-ωPBE-D3(BJ)": -140.6, "CCSD(T)": -154.7, "ωB97M-V in C-PCM": -160.0}, "energy_without_thermal_terms_by_ωB97M-V_kJ_per_mol": -151.4}, "other_saddles_or_held_points": {"about": "These are the structures' own B3LYP-D4 energies, with no thermal terms, above the reactants' complex. None is on the paths above.", "list": [{"between": ["the reactants' complex", "an adduct"], "is_a_saddle": true, "energy_kJ_per_mol": 69.6, "changing_bonds_ang": ["Si–F 1.92", "O–H 1.44", "F–H 1.71", "O–H 1.06"]}]}, "starts_in_the_search": 8605, "series": ["Si–SiH₃, with SiH₃ or OSiH₃ on the centre, in which what changes is the number of OSiH₃ groups on the centre", "Si(OSiH₃)₃–SiH₃ with each etchant"], "structures_ang": {"the separate cluster": ["Si -0.172 -2.527 1.183", "O -0.719 -0.987 0.946", "Si -0.663 0.333 -0.017", "Si -2.732 1.400 -0.045", "O -0.246 -0.140 -1.525", "Si 0.985 -0.308 -2.612", "O 0.492 1.341 0.549", "Si 1.853 1.470 1.474", "H -1.317 -3.462 1.093", "H 0.439 -2.609 2.529", "H 0.837 -2.865 0.150", "H -2.665 2.615 -0.897", "H -3.118 1.797 1.334", "H -3.767 0.484 -0.592", "H 2.266 0.104 -1.988", "H 0.702 0.543 -3.791", "H 1.062 -1.728 -3.026", "H 2.901 2.148 0.678", "H 2.318 0.120 1.874", "H 1.544 2.272 2.681"], "the reactants' complex": ["Si -1.369 2.517 -0.583", "O -1.305 0.907 -0.168", "Si -0.863 -0.548 -0.791", "O -0.516 -1.507 0.471", "Si 0.585 -2.341 1.375", "O 0.514 -0.296 -1.658", "Si 1.196 -0.549 -3.153", "Si -2.576 -1.468 -2.082", "F 2.713 -0.314 4.046", "O -1.278 0.825 2.725", "O 2.282 1.205 0.095", "O 1.426 1.221 2.682", "H -0.997 3.300 0.615", "H -2.749 2.848 -1.003", "H -0.423 2.779 -1.692", "H 0.491 -3.778 1.030", "H 1.950 -1.845 1.089", "H 0.254 -2.146 2.803", "H 1.793 0.727 -3.603", "H 0.138 -0.989 -4.093", "H 2.239 -1.591 -3.031", "H -2.940 -0.534 -3.178", "H -2.136 -2.761 -2.666", "H -3.762 -1.697 -1.219", "H -1.439 0.735 1.767", "H -1.521 -0.035 3.100", "H 2.165 0.308 3.463", "H 2.261 2.105 -0.267", "H 1.729 0.682 -0.515", "H 0.451 1.050 2.713", "H 1.688 1.194 1.727"], "saddle 1": ["Si 1.934 -1.525 0.534", "O 0.792 -0.335 0.508", "Si -0.795 -0.164 1.054", "O -1.504 1.193 0.411", "Si -2.348 1.544 -0.959", "O -0.384 0.545 2.563", "Si 0.857 1.471 3.089", "Si -1.994 -1.968 1.934", "F -1.325 -1.073 -0.593", "O -0.108 -1.341 -2.780", "O 1.638 1.807 -1.047", "O 1.127 0.664 -3.315", "H 1.964 -2.176 1.866", "H 3.241 -0.893 0.245", "H 1.641 -2.551 -0.497", "H -2.720 2.978 -0.858", "H -3.591 0.743 -1.059", "H -1.538 1.360 -2.185", "H 1.088 2.646 2.205", "H 2.124 0.696 3.158", "H 0.534 1.962 4.452", "H -1.332 -3.249 1.553", "H -3.380 -2.014 1.390", "H -2.105 -1.965 3.420", "H -0.578 -1.229 -1.888", "H 0.536 -0.343 -3.043", "H 0.498 -2.094 -2.680", "H 1.311 1.125 -0.417", "H 1.099 2.595 -0.876", "H 1.975 0.437 -3.733", "H 1.344 1.156 -2.451"], "intermediate 1": ["Si 3.237 0.283 -1.784", "O 1.645 0.167 -1.389", "Si 0.593 0.963 -0.366", "O 0.446 0.331 1.187", "Si 0.935 0.928 2.653", "O -0.739 -0.158 -0.935", "Si -0.648 -1.197 -2.223", "Si -0.734 2.761 -1.077", "F 1.869 2.039 0.171", "O -2.793 -0.294 0.443", "O -2.441 -2.390 1.774", "O 0.213 -2.433 1.424", "H 3.506 -0.766 -2.796", "H 3.555 1.609 -2.368", "H 4.105 0.046 -0.604", "H 2.402 0.819 2.829", "H 0.510 2.338 2.818", "H 0.267 0.093 3.680", "H 0.280 -2.326 -1.979", "H -0.271 -0.498 -3.474", "H -2.017 -1.752 -2.388", "H -0.990 2.648 -2.542", "H -0.170 4.117 -0.831", "H -2.068 2.711 -0.411", "H -1.452 -2.502 1.692", "H -2.687 -1.146 1.052", "H -2.849 0.486 1.022", "H -1.900 -0.207 -0.146", "H -2.619 -2.295 2.723", "H 0.319 -1.476 1.221", "H 0.496 -2.899 0.623"], "saddle 2": ["Si 1.942 1.988 -0.405", "O 1.084 0.754 -1.092", "Si -0.419 0.146 -1.180", "O -1.568 1.004 -1.947", "Si -2.354 2.456 -1.824", "O -0.860 -0.947 -0.061", "Si -2.051 -1.900 0.555", "Si -1.064 1.742 1.302", "F -0.115 -0.934 -2.416", "O 1.474 -2.975 -1.436", "O 1.269 -1.101 2.306", "O 2.720 -1.682 0.329", "H 2.094 1.812 1.056", "H 1.335 3.304 -0.701", "H 3.283 1.922 -1.036", "H -1.403 3.579 -1.676", "H -3.332 2.463 -0.714", "H -3.085 2.605 -3.106", "H -1.919 -1.927 2.028", "H -1.900 -3.275 0.019", "H -3.379 -1.365 0.173", "H -1.120 3.144 1.889", "H -0.252 1.089 2.420", "H -2.429 1.242 1.744", "H 0.875 -2.349 -1.893", "H 2.186 -2.242 -0.380", "H 0.896 -3.657 -1.057", "H 1.816 -0.943 3.092", "H 0.721 -0.293 2.211", "H 3.452 -2.231 0.662", "H 2.107 -1.430 1.139"], "intermediate 2": ["Si -2.104 -0.905 -1.034", "O -0.697 -0.532 -1.821", "Si 0.456 0.538 -2.147", "O -0.036 2.057 -2.308", "Si -0.850 3.380 -1.735", "O 1.751 0.367 -1.180", "Si 2.633 1.241 -0.061", "Si -0.673 1.434 1.323", "F 0.994 0.113 -3.606", "O 1.758 -2.339 -0.273", "O -1.296 -3.611 2.127", "O 0.628 -1.941 1.960", "H -1.838 -1.350 0.349", "H -3.026 0.251 -1.042", "H -2.706 -2.024 -1.799", "H -2.203 3.013 -1.267", "H -0.968 4.295 -2.898", "H -0.084 4.054 -0.666", "H 2.391 0.707 1.294", "H 2.298 2.677 -0.147", "H 4.055 1.032 -0.424", "H -2.125 1.608 1.775", "H -0.370 0.329 2.362", "H -0.092 2.552 2.193", "H 1.874 -1.472 -0.713", "H -2.114 -3.216 1.781", "H -1.501 -3.856 3.044", "H -0.163 -2.599 2.039", "H 0.258 -1.017 1.998", "H 1.096 -2.086 1.042", "H 2.653 -2.699 -0.167"], "saddle 3": ["Si -0.638 2.483 1.644", "O 0.786 1.644 1.601", "Si 1.958 0.882 0.816", "O 1.630 -0.690 0.576", "Si 1.498 -1.785 -0.679", "O 2.482 1.622 -0.508", "Si 2.208 2.485 -1.893", "Si -1.045 0.753 -1.640", "F 3.205 0.885 1.836", "O -2.142 -1.186 0.983", "O -2.494 -3.461 -0.105", "O -0.228 -1.397 2.631", "H -1.792 1.563 1.610", "H -0.707 3.453 0.530", "H -0.633 3.213 2.935", "H 1.958 -1.173 -1.942", "H 0.103 -2.255 -0.788", "H 2.375 -2.925 -0.319", "H 1.179 3.520 -1.659", "H 1.802 1.583 -2.991", "H 3.497 3.133 -2.235", "H -2.447 0.153 -1.415", "H -0.806 0.048 -2.972", "H -1.552 2.077 -2.205", "H -1.851 -0.556 0.274", "H -1.365 -1.283 1.668", "H -2.295 -2.103 0.528", "H -3.318 -3.506 -0.618", "H -1.784 -3.613 -0.751", "H 0.569 -1.279 2.077", "H -0.156 -2.288 3.010"], "the products' complex": ["Si 0.072 -2.444 -2.261", "O -0.733 -1.301 -1.383", "Si -0.917 0.141 -0.710", "O 0.132 1.251 -1.204", "Si 1.681 1.712 -1.562", "O -1.015 0.036 0.904", "Si -0.290 0.612 2.290", "Si -1.141 4.148 -0.009", "F -2.362 0.659 -1.190", "O 1.848 -0.898 0.248", "O 0.950 -3.184 1.538", "O -1.780 -2.706 1.630", "H 0.529 -3.521 -1.358", "H 1.226 -1.827 -2.953", "H -0.876 -2.994 -3.257", "H 2.439 1.966 -0.319", "H 2.345 0.670 -2.375", "H 1.577 2.963 -2.345", "H -1.350 1.240 3.110", "H 0.297 -0.528 3.022", "H 0.743 1.611 1.944", "H -1.652 5.438 0.518", "H 0.332 4.107 0.149", "H -1.754 3.038 0.758", "H 2.580 -0.546 0.773", "H 1.562 -1.710 0.729", "H 1.109 -3.917 0.924", "H -2.275 -3.173 0.939", "H -0.032 -3.087 1.562", "H -1.750 -1.779 1.330", "H -1.498 4.024 -1.442"]}, "run_times": ["search by a learned potential (OrbMol-v2) plus a model of solvation (31 atoms): 960 s on 32 vCPUs (Intel Xeon).", "convergence of saddles, with the descents to their ends, by B3LYP-D4 in C-PCM water, in PySCF, 12 runs (31 atoms): 131 to 1,723 s each on 16 vCPUs (AMD EPYC, Intel Xeon).", "relaxation of the lowest candidates by B3LYP-D4 in C-PCM water, in PySCF, 5 runs (31 atoms): 112 to 1,541 s each on 16 vCPUs (AMD EPYC).", "vibrations by B3LYP-D4 in C-PCM water, in PySCF, 7 runs (31 atoms): 763 to 1,078 s each on 32 vCPUs (AMD EPYC).", "def2-TZVPD single points in PySCF, in four functionals in SMD water, and in ωB97M-V also in C-PCM and a vacuum, 9 runs (31 atoms): 664 to 1,061 s each on 8 vCPUs (AMD EPYC, Intel Xeon).", "search by a learned potential (OrbMol-v2) plus a model of solvation, 3 runs (11 to 20 atoms): 192 to 238 s each on 16 vCPUs (AMD EPYC, Intel Xeon).", "relaxation of the lowest candidates by B3LYP-D4 in C-PCM water, in PySCF, 2 runs (17 to 20 atoms): 213 to 324 s each on 8 vCPUs (AMD EPYC).", "vibrations by B3LYP-D4 in C-PCM water, in PySCF, 2 runs (17 to 20 atoms): 227 to 345 s each on 16 vCPUs (AMD EPYC).", "relaxation of the lowest candidates by B3LYP-D4 in C-PCM water, in PySCF, 3 runs (2 to 11 atoms): 12 to 117 s each on 4 vCPUs (AMD EPYC).", "vibrations by B3LYP-D4 in C-PCM water, in PySCF, 3 runs (2 to 11 atoms): 7 to 113 s each on 4 vCPUs (AMD EPYC).", "search by a learned potential (OrbMol-v2) plus a model of solvation, 2 runs (2 to 5 atoms): 11 to 16 s each on 4 vCPUs (AMD EPYC).", "def2-TZVPD single points in PySCF, in four functionals in SMD water, and in ωB97M-V also in C-PCM and a vacuum, 5 runs (2 to 20 atoms): 11 to 338 s each on 4 vCPUs (AMD EPYC)."]}